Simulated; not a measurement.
{"property": "segregation of a dopant, solute or vacancy to a planar fault", "host": "Hf", "host_structure": "hcp", "fault": "I2 stacking fault on (0 0 0 1)", "guest": "Rh on a site of Hf", "series": ["Guests on sites of Hf at the I2 stacking fault on (0 0 0 1) in hcp Hf"], "definition": "A segregation energy is that of the cell with the guest at a site, less that with it at the reference, 11.4 Å from the fault's middle. A negative one means that the fault binds the guest.", "method": "r²SCAN, with plane waves and PAW, in a fixed periodic cell of 120 sites, in which the faults lie 25 Å apart and the guest 11.1 Å from its images. The learned potential PET-MAD, which knows no charge, relaxed 12 starts, with the guest or its neighbours pushed off each site. r²SCAN relaxed every atom, from each ideal site and from a form off it, keeping each start's symmetry. The plane waves faded out smoothly about a cutoff of 450 eV, with Gaussian smearing of 0.2 eV, and energies are taken to zero width. It was relaxed on 3×3×1 k-points, and its energy is on 6×6×2. The DFT code's search for lower electronic states ran on each final structure, on the coarser mesh, and included magnetic ones. PBEsol and RPBE repeated the main sites as single points on r²SCAN's structures, at 360 and 360 eV. The structures were scaled by 0.989 for PBEsol and 1.012 for RPBE, which brings the pure host to that functional's own volume. There is no spin–orbit coupling, and no vibration or temperature. Neighbours are listed out to 3.81 Å, or to 1.22 times the nearest one's distance if that is more. As the guest left the centre of a far site, it was also pushed that way at each site where it had stayed at the centre, and the opposite way to its move at every site, and relaxed again.", "known_errors": "No segregation energy has been checked directly. The changes that they imply in an intrinsic fault's energy missed their check against four measured alloys of Cu and Ag, with 5 to 10% of solute: all fell, as measured, but the median error was 75% (8 mJ/m²), and the three of Cu fell too far. Wider or longer cells, or denser k-meshes, moved the energies of ten substitutional solutes in nonmagnetic elemental metals by 0.005 eV (5%) on average, and at most by 0.02. Larger cells weren't tried in compounds. A search with three times the starts and no symmetry changed one of 13 cases drawn at random, none of them an interstitial, by over 0.01 eV. That was Ni in TiN, by 0.06, which can leave its site in several directions. A metal's expansion is an estimate, corrected by the finer mesh's stress and a guessed stiffness, and can differ by 0.05 Å from its relaxed structure's.", "doubts": ["Some of these results are doubtful; see the notes after them."], "segregation_energy_on_the_site_nearest_the_fault's_middle_eV": {"r2SCAN": -0.078, "PBEsol": -0.033, "RPBE": -0.079}, "agreement": "The methods agree on the sign. They span 0.046, or 73% of their mean size.", "lowest_site_near_the_fault": {"height_ang": -3.83, "segregation_energy_eV": {"r2SCAN": -0.179, "PBEsol": -0.17, "RPBE": -0.144}}, "sites": [{"height_ang": -1.28, "segregation_energy_eV": {"r2SCAN": -0.078, "PBEsol": -0.033, "RPBE": -0.079}, "r2SCAN": {"without_the_guest": {"stacking": "cubic", "neighbours_ang": "3 Hf at 3.144, 3 Hf at 3.160, 6 Hf at 3.199"}, "neighbours_ang": "3 Hf at 2.703, 6 Hf at 3.254, 3 Hf at 3.559", "move_off_the_site_ang": 0.54, "segregation_on_the_coarser_mesh_eV": -0.021}}, {"height_ang": -3.83, "segregation_energy_eV": {"r2SCAN": -0.179, "PBEsol": -0.17, "RPBE": -0.144}, "r2SCAN": {"without_the_guest": {"stacking": "hexagonal", "neighbours_ang": "3 Hf at 3.137, 3 Hf at 3.144, 6 Hf at 3.199"}, "neighbours_ang": "2 Hf at 2.668, 2 Hf at 2.917, 2 Hf at 3.058, 2 Hf at 3.242, 1 Hf at 3.323, 1 Hf at 3.490, 2 Hf at 3.791", "move_off_the_site_ang": 0.65, "segregation_on_the_coarser_mesh_eV": -0.15}}, {"height_ang": -8.88, "segregation_energy_eV": {"r2SCAN": 0.009}, "r2SCAN": {"without_the_guest": {"stacking": "hexagonal", "neighbours_ang": "3 Hf at 3.123, 3 Hf at 3.130, 6 Hf at 3.199"}, "neighbours_ang": "2 Hf at 2.644, 2 Hf at 2.958, 2 Hf at 2.974, 2 Hf at 3.244, 1 Hf at 3.444, 1 Hf at 3.465, 2 Hf at 3.800", "move_off_the_site_ang": 0.69, "segregation_on_the_coarser_mesh_eV": 0.01}}, {"height_ang": -11.41, "role": "the reference", "stands_at_eV": 0.0, "r2SCAN": {"without_the_guest": {"stacking": "hexagonal", "neighbours_ang": "3 Hf at 3.125, 3 Hf at 3.130, 6 Hf at 3.199"}, "neighbours_ang": "2 Hf at 2.641, 4 Hf at 2.966, 2 Hf at 3.242, 2 Hf at 3.458, 2 Hf at 3.803", "move_off_the_site_ang": 0.7}}], "change_in_the_fault's_energy_for_each_percent_of_those_sites_mJ_per_m2": {"about": "It's an estimate for dilute guests spread at random, with no segregation. One part sums the energies on the 4 atomic planes of Hf nearest the fault, and is uncertain by about 0.7, from the reference alone. The other is from the fault's own stress, as each per cent changes the lattice by −0.117%, taken as alike along all axes.", "r2SCAN": -10.5, "its_parts": {"from_the_sites": -9.3, "from_the_lattice": -1.2}}, "relaxation_volume_at_the_reference_from_the_cell's_pressure_r2SCAN_ang3": -7.9, "clean_fault_r2SCAN": {"energy_mJ_per_m2": 346, "expansion_along_the_normal_ang": 0.1, "volume_for_each_site_ang3": 22.45}, "perfect_crystal_r2SCAN": {"space_group": "P6_3/mmc (194)", "unstrained_cell_to_which_the_indices_refer": {"a_ang": 3.198, "b_ang": 3.198, "c_ang": 5.047, "alpha": 90.0, "beta": 90.0, "gamma": 120.0}, "bulk_modulus_at_fixed_shape_and_sites_GPa": 110}, "structures_r2SCAN": {"about": "The atoms are those nearest the guest, in Å from it, with z along the fault's normal.", "cell_ang": [[9.596, -5.54, 0.0], [0.0, 11.08, 0.0], [-1.599, -0.923, 25.337]], "at_a_height_of_-1.28_ang": ["Rh 0.000 0.000 0.000", "Hf 0.000 -1.827 1.991", "Hf -1.582 0.914 1.991", "Hf 1.585 0.915 1.991", "Hf 1.616 2.767 -0.558", "Hf 3.204 0.016 -0.558", "Hf -1.589 -2.784 -0.559", "Hf 1.587 -2.785 -0.559", "Hf -3.206 0.016 -0.559", "Hf -1.618 2.767 -0.559", "Hf -1.572 -0.908 -3.058", "Hf 1.574 -0.909 -3.061", "Hf 0.000 1.818 -3.061", "Hf -3.225 -1.862 2.029", "Hf 3.225 -1.861 2.028", "Hf 0.001 3.724 2.028", "Hf 0.001 -3.713 -3.103", "Hf -3.215 1.858 -3.103", "Hf 3.217 1.857 -3.103", "Hf -1.598 -0.922 4.533", "Hf 1.596 -0.922 4.534", "Hf 0.000 1.843 4.534", "Hf -1.598 -4.588 1.998", "Hf 1.600 -4.588 1.997", "Hf -4.772 0.910 1.998", "Hf -3.173 3.680 1.997", "Hf -0.001 5.508 -0.540", "Hf 4.770 -2.755 -0.540", "Hf -0.001 -0.001 -5.542", "Hf 4.824 2.785 -0.540"], "at_the_reference": ["Rh 0.000 0.000 0.000", "Hf 1.580 -2.116 -0.002", "Hf -1.581 -2.115 -0.002", "Hf -1.587 -0.189 -2.497", "Hf 1.586 -0.189 -2.498", "Hf -1.589 -0.190 2.499", "Hf 1.589 -0.192 2.499", "Hf 3.154 0.746 -0.003", "Hf -3.156 0.747 -0.003", "Hf -0.001 2.469 -2.419", "Hf 0.001 2.470 2.421", "Hf 1.634 3.432 -0.004", "Hf -1.637 3.433 -0.004", "Hf 0.001 -3.004 2.522", "Hf 0.000 -3.004 -2.520", "Hf 3.222 2.545 -2.532", "Hf -3.221 2.546 -2.533", "Hf 3.221 2.545 2.534", "Hf -3.221 2.545 2.535", "Hf -0.002 -4.863 -0.003", "Hf -0.001 0.719 4.964", "Hf -0.001 0.719 -4.971", "Hf -3.182 -2.989 -2.517", "Hf 3.182 -2.989 -2.517", "Hf -3.183 -2.990 2.519", "Hf 3.183 -2.990 2.520", "Hf 4.782 -2.065 -0.003", "Hf -4.785 -2.065 -0.003", "Hf 4.780 -0.219 -2.511", "Hf -4.780 -0.219 2.514"]}, "notes_on_the_results": {"doubts": ["The guest lies 0.7 Å off its site at the reference, and not every direction was tried at each site. "]}, "run_times": ["r²SCAN relaxation of the perfect crystal, in the DFT code (2 atoms): 20 s on 8 vCPUs (AMD EPYC).", "r²SCAN relaxation of a fault, with single points of it and of the perfect crystal, in the DFT code (10 atoms): 717 s on 16 vCPUs (Intel Xeon).", "a search of a guest's sites and forms on the learned potential PET-MAD (120 atoms): 43 s on 16 vCPUs (AMD EPYC).", "r²SCAN runs of the wide cell without a guest, in the DFT code, 2 runs (120 atoms): 561 to 1,050 s each on 16 vCPUs (AMD EPYC, Intel Xeon).", "r²SCAN relaxation and single point of a guest at one site, in the DFT code, 5 runs (120 atoms): 2,986 to 6,828 s each on 16 vCPUs (AMD EPYC, AMD EPYC 9755, Intel Xeon, Intel Xeon 6975P-C).", "r²SCAN relaxation and single point of a guest at one site, in the DFT code, 3 runs (120 atoms): 1,709 to 2,684 s each on 32 vCPUs (AMD EPYC, AMD EPYC 9755).", "r²SCAN relaxation and single point of a guest at one site, in the DFT code, 4 runs (120 atoms): 98 to 106 s each on one H100.", "PBEsol search for the perfect crystal's volume, in the DFT code (2 atoms): 12 s on 8 vCPUs (Intel Xeon).", "PBEsol single points on r²SCAN's structures, in the DFT code, 3 runs (120 atoms): 1,242 to 2,045 s each on 16 vCPUs (AMD EPYC, AMD EPYC 9755).", "RPBE search for the perfect crystal's volume, in the DFT code (2 atoms): 15 s on 8 vCPUs (Intel Xeon).", "RPBE single points on r²SCAN's structures, in the DFT code, 2 runs (120 atoms): 41 s each on one H100.", "RPBE single points on r²SCAN's structures, in the DFT code (120 atoms): 1,714 s on 16 vCPUs (Intel Xeon)."]}